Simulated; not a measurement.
{"formula": "LiBaBO3", "space_group": "P2_1/c", "property": "orbital make-up of the electronic states", "method": {"name": "r²SCAN, with Löwdin's projections of the states", "program": "our DFT code", "known_error": "In our tests on 61 crystals, our DFT code and VASP agreed within 0.05 eV on a centre and 1 point on a share nine times in ten, but another choice of orbitals often changes a share by 10 to 60% of itself, and typically moves a centre by 0.1 eV, or by 0.3 for an early metal's d and 0.7 for a metal's p."}, "notes": ["Our DFT code projects the states on free atoms' orbitals, made orthogonal by Löwdin's method, and our own script averages over energy, so counts and shares are approximate.", "A shell's centre is the mean energy of the middle 80% of its filled states, over all its element's atoms, and its marks are the means around their 10% and 90% points. Its count includes its share of the bonds, so a formally empty shell has one too.", "What a shell has below the lowest energy that is counted, as in the 2s bands of N, O and F, is left out, so its count can be short.", "Energies are from the valence-band top, and states are counted down to −12 eV, or −17 for Ba 5p. A shell may have gaps between its marks, so its centre is a mean and needn't be a level. Weight in a distant band can pull a mark far out, and the centre too.", "The shares of the highest filled and the lowest empty state are means over any states that are degenerate with them. Those within 0.3 eV can differ, since a flatter band nearby can outweigh that state.", "The rest of the states lies in shells that aren't named, such as most elements' outer s, or in no orbital, as between the atoms. Most metals' empty p shells aren't projected on, so their neighbours' counts and shares take in part of that weight.", "The empty d shell of Ba is projected on for the shares, and not for the counts.", "The d shell of Ba is wide enough to take in part of the neighbours' states, so its weight in the filled states can be too high.", "These states are calculated without spin–orbit coupling, which would split Ba 5p.", "The remaining notes are on the crystal's structure and ground state.", "The gap in r²SCAN is typically 20 to 30% too narrow, by our tests."], "values": {"filled_shells": {"Ba 5p": {"electrons_per_atom": 5.9, "centre_eV": -10.69, "lower_mark_eV": -10.9, "upper_mark_eV": -9.3}, "B 2p": {"electrons_per_atom": 1.1, "centre_eV": -3.99, "lower_mark_eV": -5.2, "upper_mark_eV": -3.4}, "O 2p": {"electrons_per_atom": 5.2, "centre_eV": -2.36, "lower_mark_eV": -4.9, "upper_mark_eV": -0.7}}, "shares_within_0.3_eV_of_the_valence_band_top_percent": {"O 2p": 96, "Ba 5d": 2, "the rest": 2}, "shares_within_0.3_eV_of_the_conduction_band_bottom_percent": {"Ba 5d": 75, "B 2p": 12, "O 2p": 6, "the rest": 7}, "shares_of_the_highest_filled_state_percent": {"O 2p": 97, "Ba 5d": 1, "the rest": 1}, "shares_of_the_lowest_empty_state_percent": {"Ba 5d": 78, "B 2p": 12, "O 2p": 5, "the rest": 6}}, "structure": {"cell": {"a": 6.479, "b": 7.114, "c": 7.414, "beta": 117.75}, "sites": [["Li", "4e", 0.0957, 0.071, 0.1974], ["Ba", "4e", 0.3239, 0.6394, 0.1644], ["B", "4e", 0.2104, 0.1635, 0.9172], ["O", "4e", 0.0136, 0.1624, 0.7277], ["O", "4e", 0.2566, 0.0054, 0.0381], ["O", "4e", 0.354, 0.1818, 0.4758]], "relaxed_in": "r²SCAN", "starting_structure": "a measured one from the Crystallography Open Database"}, "ground_state": {"method": "r²SCAN", "program": "our DFT code", "energy_above_hull_meV_per_atom": 0, "magnetic_order": "none"}, "notes_on_the_results": {"notes": ["The highest energy at which Ba 5p holds most of the states is −10.34 eV, and the next band begins 4.85 eV above that."]}, "run_times": {"this_property": ["Our DFT code, r²SCAN single point with density of states, 2 runs (24 atoms, 80 k-points, 720-point k-mesh for the density of states): 53 to 54 s each on 16 vCPUs (AMD EPYC).", "Of these, the runs added for the analysis of the shells (methods run: r²SCAN) used 14 vCPU-minutes.", "Of these, the runs added for the analysis of the band edges (methods run: r²SCAN) used 14 vCPU-minutes.", "A calculation may also rest on runs that weren't added for it."]}}